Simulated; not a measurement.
{"formula": "BaZrS3", "space_group": "Pnma", "property": "an insulator's quasiparticle gap, as photoemission measures it", "method": {"name": "G₀W₀, starting from the crystal as relaxed in r²SCAN+rVV10", "program": "dft", "settings": {"start": "PBE"}, "as_run": ["G₀W₀ from PBE, by the DFT code, on the structure that r²SCAN+rVV10 relaxed in the DFT code, with the screening's full dependence on frequency and without spin–orbit coupling or phonons."], "by_quantity": ["band gap, least direct gap: G₀W₀ from PBE"], "in_general": "One step of many-body perturbation theory corrects a starting functional's band edges for screened exchange and correlation. Excitons, phonons and spin–orbit coupling, which usually lower absorption edges, are left out. Started from r²SCAN it averaged 0.1 eV above 24 simple solids' measured gaps, and started from HSE06 0.3, scattering by 0.2. From r²SCAN, shallow filled d levels left gaps too narrow, by 1.4 eV in CuCl and 0.5 in ZnO, probably partly because our basis is incomplete. The DFT code calculates the quasiparticle levels. Our own scripts extrapolate them in plane waves and k-points, interpolate the corrections onto the crystal's denser bands, and for heavy atoms may estimate spin–orbit coupling from its effect in r²SCAN.", "caveats": ["One step of GW depends on its start. From PBE it usually leaves gaps too narrow, most with shallow filled d levels, or where it more than doubles PBE's gap."]}, "notes": ["G₀W₀ from PBE, by the DFT code, on the structure that r²SCAN+rVV10 relaxed in the DFT code, with the screening's full dependence on frequency and without spin–orbit coupling or phonons."], "caution": "Some of these results are doubtful; see the notes after them.", "values": {"band_gap_by_G₀W₀_from_PBE_in_eV": 1.97, "least_direct_gap_by_G₀W₀_from_PBE_in_eV": 1.97, "excess_of_the_least_direct_gap_over_the_band_gap_by_G₀W₀_from_PBE_in_eV": 0}, "structure": {"cell": {"a": 7.098, "b": 9.993, "c": 7.011}, "sites": [["Ba", "4c", 0.0467, 0.25, 0.4902], ["Zr", "4a", 0, 0, 0], ["S", "4c", 0.4951, 0.25, 0.5633], ["S", "8d", 0.2105, 0.533, 0.7105]], "relaxed_in": "r²SCAN+rVV10", "starting_structure": "a calculated one from the Materials Project"}, "notes_on_the_results": {"notes": ["Band gap by G₀W₀: 1.97 eV, direct, at Γ. Other k-points, in another valley or along a flat band, lie so near an edge in energy that whether the gap is direct is too close to tell. Taken at face value, the valence band is 0.03 eV lower at the zone-boundary point k = (0.5, 0, 0.5) than at Γ. Here k is in the reciprocal axes of the conventional cell.", "In PBE, G₀W₀'s two edge states lie 1.02 eV apart. With bare exact exchange in place of PBE's exchange and correlation they would lie 8.1 eV apart, so screening takes back 6.1 eV. The quasiparticles' weights Z are 0.73 at the top and 0.75 at the bottom.", "Convergence: 32 k-points, with the screening and the empty bands cut off at 100 eV, give an unconverged 1.85 eV. Extrapolating the mesh, from 16 and 32 points, changes that by +0.03 eV. Extrapolating the basis, by runs with harder PAW files and cutoffs of up to 260 eV on a coarser mesh, and by a remainder that is fitted to higher cutoffs in small cells, changes it by +0.10 eV. The numerical error is about ±0.06 eV, mostly from the basis.", "Spin–orbit coupling narrows r²SCAN's gap by 0.04 eV."], "on_the_method": {"caveats": ["The numerical error is about ±0.06 eV, mostly from the basis."], "uncertainty_of_the_calculation": {"band gap": "0.06 eV"}}}, "run_times": {"this_calculation": ["G₀W₀@PBE quasiparticle energies with their ground state, 3 runs (20 atoms): from 4.3 min (2 k-points, 1,209 bands, 100 eV screening cutoff) to 18 min (2 k-points, 1,295 bands, 105 eV screening cutoff) on 4 vCPUs (Intel Xeon), summing to 35 min.", "G₀W₀@PBE quasiparticle energies with their ground state, 2 runs (20 atoms): 9.4 min (16 k-points, 1,209 bands, 100 eV screening cutoff) and 12 min (2 k-points, 2,473 bands, 165 eV screening cutoff) on 16 vCPUs (AMD EPYC).", "G₀W₀@PBE quasiparticle energies with their ground state, 2 runs (20 atoms): 10 min (2 k-points, 4,814 bands, 260 eV screening cutoff) and 19 min (32 k-points, 1,209 bands, 100 eV screening cutoff) on 60 vCPUs (AMD EPYC).", "r²SCAN+rVV10 single point with band energies, 2 runs (20 atoms, 24 k-points): 16 s (bands at 1 k-point) and 18 s (bands at 6 k-points) on 4 vCPUs (Intel Xeon).", "r²SCAN single point, 2 runs (20 atoms): 14 s (24 k-points) and 29 s (90 k-points) on 4 vCPUs (Intel Xeon 6975P-C).", "r²SCAN single point with band energies, 3 runs (20 atoms, 24 k-points): from 25 s (bands at 10 k-points) to 36 s (bands at 57 k-points) on 4 vCPUs, summing to 96 s.", "r²SCAN+SOC single point with band energies (20 atoms, 24 k-points, with a search for the band edges over many further k-points): 18 s on 16 vCPUs (AMD EPYC).", "Together these used 38 vCPU-hours."]}}